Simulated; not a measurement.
{"formula": "BaPd2SbP", "space_group": "I4/mmm", "property": "optical response and colour of a metal", "method": {"name": "r²SCAN", "program": "dft", "known_error": "In our tests on 21 metals, its reflectance near 633 nm missed the measured one by 4 percentage points in the median, but by 19 to 28 in copper, TiN and AuAl₂, and in an earlier test by 38 in VN."}, "notes": ["The spectrum is that of independent particles, without local fields or spin–orbit coupling. The free electrons' damping isn't calculated, but taken as 0.1 eV. The transitions between bands are smeared by 0.1 eV, and their lifetimes, which would smooth peaks and dips, are left out.", "A reflectance is a flat surface's at normal incidence, and the colour is that of its mirror reflection in daylight. They and ε are means over polarisations. The film is free-standing and has that mean ε, and the sunlight is AM1.5G. The sphere is far smaller than the wavelength, and a value for a range is a mean over photon energy.", "The lowest plasmon is taken as the first energy at which ε₁ rises through zero with an ε₂ under 2, or under 5 if that zero is sharp. The strongest peak of energy loss can lie far higher. Over 8 eV ε₁ often grazes zero, so the plasmon can be many eV wide, and another zero could have counted. Its energy hasn't been tested against measurement."], "structure": {"cell": {"a": 4.58, "c": 21.191}, "sites": [["Ba", "4e", 0, 0, 0.1334], ["Pd", "4c", 0, 0.5, 0], ["Pd", "4e", 0, 0, 0.2933], ["Sb", "4e", 0, 0, 0.4289], ["P", "4d", 0, 0.5, 0.25]], "relaxed_in": "r²SCAN", "starting_structure": "a calculated one, made by putting other elements into a structure from the Materials Project or the Crystallography Open Database and relaxing it with the learned potential PET-OMat"}, "values": {"unscreened_plasma_energy_of_free_electrons_eV": 3.98, "least_unscreened_plasma_energy_over_polarisations_eV": 1.6, "polarisation_of_plasmon_and_onset": "across c", "lowest_plasmon_eV": 12.53, "interband_onset_eV": null, "reflectance_percent": {"450 nm": 36, "550 nm": 39, "633 nm": 41, "650 nm": 42}, "permittivity_at_633_nm": {"ε1": 0.76, "ε2": 10}, "interband_ε2": {"0.5 eV": 39, "0.75 eV": 26, "1 eV": 18, "1.25 eV": 15, "1.5 eV": 11, "2 eV": 9.8, "3 eV": 9.5, "5 eV": 6.6}, "colour_CIELAB": {"L*": 69, "a*": 3, "b*": 4, "C*": 5}, "sunlight_absorbed_by_an_opaque_piece_percent": 49, "daylight_through_a_10_nm_film_percent": 43, "width_of_hyperbolic_range_eV": 0.0, "absorption_of_a_small_sphere_in_water_um2_per_um3": {"400 to 700 nm": 21, "700 to 1350 nm": 10}, "mean_interband_ε2_from_800_to_2500_nm": 20}, "ground_state": {"method": "r²SCAN", "program": "dft", "energy_above_hull_meV_per_atom": 31, "magnetic_order": "none"}, "notes_on_the_results": {"notes": ["The free electrons' plasma energy is 3.98 eV (4.7 across c and 1.6 along c). The plasmon is given for light polarised across c, where the crystal conducts best. That polarisation's ε₁ first rises through zero at 2.32 eV, but with an ε₂ of 7.9 that is too damped to count as a plasmon. The lowest zero that is sharp, or has little loss, is the plasmon at 12.53 eV.", "For light polarised across c, the ε₂ of the transitions between bands is already over 1 at 0.3 eV, the lowest energy that is looked at, so no onset is given. A clear window, in which it stays under 1 just above the plasmon, is looked for only where the plasmon lies under 5 eV.", "At 633 nm, by axis, ε is −0.79 + 10i across c and 3.9 + 9.5i along c. Depending on the polarisation, it reflects 44% across c and 36% along c, a contrast of 9 points by the unrounded values.", "The absorption of a small sphere of it in water has no strong, clear peak between 0.5 and 5 eV, but rises to 50 μm² per μm³ by 5 eV. The sphere's plasmon needs ε₁ near −3.5 and a small ε₂.", "From 1.67 eV to 2.32 eV, ε₁ is negative for one polarisation and positive for another, and that is the widest of several such stretches. But to count as hyperbolic it has to be larger in size than ε₂ in both, and no such range is 0.05 eV wide. Within that stretch it comes nearest at 1.76 eV, where ε is −2.0 + 11i across c and 1.6 + 9.3i along c."]}, "run_times": {"this_property": ["r²SCAN single point with independent-particle optics (10 atoms, 256 k-points, 128-point k-mesh for the optics, 160 bands, k·p interpolation between the k-points): 98 s on 4 vCPUs (AMD EPYC)."]}}